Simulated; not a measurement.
{"formula": "LaSiO3F", "space_group": "P-62c", "property": "Bader charges", "method": {"name": "r²SCAN, with Bader's analysis of the density", "program": "our DFT code", "known_error": "In our tests on over 100 crystals, our DFT code's and VASP's mean charges of an element differed by 0.01 e in the median, and by about 0.3 e at most, in perchlorates, where our DFT code's match a calculation with all the electrons."}, "notes": ["Sites are numbered by element in the order of the structure's list, and are given only where an element's atoms differ by 0.05 e or more.", "A Bader charge is not an oxidation state: in a salt it's usually smaller, and in an alloy it also counts how the atoms share the space.", "Our own script averages the atoms' charges, and gives any maximum of the density on a bond between two like atoms of a non-metal or metalloid to those atoms.", "The remaining notes are on the crystal's structure and ground state.", "The gap in r²SCAN is typically 20 to 30% too narrow, by our tests."], "structure": {"cell": {"a": 7.082, "c": 10.892}, "sites": [["La", "6g", 0.3558, 0, 0], ["Si", "6h", 0.0468, 0.7751, 0.25], ["O", "6h", 0.2351, 0.0414, 0.25], ["O", "12i", 0.0772, 0.6815, 0.1232], ["F", "2a", 0, 0, 0], ["F", "4f", "1/3", "2/3", 0.5749]], "relaxed_in": "r²SCAN", "starting_structure": "a measured one from the Crystallography Open Database"}, "values": {"mean_charges_e": {"La": 2.32, "Si": 3.32, "O": -1.61, "F": -0.81}, "charges_of_unlike_sites_e": {"O1": -1.69, "O2": -1.57}, "mean_basin_volumes_Å3": {"La": 17.3, "Si": 2.8, "O": 15.2, "F": 13.1}}, "ground_state": {"method": "r²SCAN", "program": "our DFT code", "energy_above_hull_meV_per_atom": 0, "magnetic_order": "none"}, "run_times": {"this_property": ["Our DFT code, r²SCAN single point with Bader charges (36 atoms, 108 k-points): 24 s on 16 vCPUs (AMD EPYC)."]}}